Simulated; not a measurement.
{"material": "amorphous Hf₈₇Y₁₃ oxide", "family": "amorphous high-κ oxides", "design": {"base": "Hf", "second": "Y", "second_percent": 13, "third": null, "third_percent": 0, "fourth": null, "fourth_percent": 0, "nitrogen": 0}, "nominal_atomic_percent": {"Hf": 29.64, "O": 65.93, "Y": 4.43}, "method": "One cell of this glass, which learned potentials quenched from the melt and DFT then relaxed. One cell's values scatter about the glass's. Springs kept the hot anions from pairing. So fast a quench leaves more disorder than a real glass has, and the composition may really crystallise or unmix. VASP then calculated the cells in r²SCAN+rVV10 at one k-point, without spin. A cell counts as relaxed if no force is over 0.15 eV/Å. A learned potential proposes how the ions follow a strain or a field, and directions in which it slides are pinned. That can leave one cell's modulus a fifth too high. The moduli are Voigt's averages, an upper bound. Neighbours are counted within 1.32 times the cation's usual distance to its three nearest anions, and their means are over the cations. The mean bond length averages each kind of bond's median. The formation energy is from the elements' crystals and molecules, whose runs had their own cutoff and k-meshes, with no correction. The electrons' responses are plain r²SCAN's. The spectrum is of independent electrons on a finer mesh, with the empty bands raised by HSE06's shift. Tauc's line is fitted where α is 30,000 to 200,000 per cm, and no gap is given where it ends well below the cells' lowest transitions. The index is at 633 nm, from ε∞ in a finite field, with that spectrum's dispersion.", "check_against_measurements": {"summary": "Against measurements on dense films and bulk glasses of oxides and oxynitrides, this method's mean error, and its root-mean-square error in a change, were: density 1% low and 5% (45 cases); Young's modulus 18% low and 21% (29 cases); index 1% high and 3% (34 cases); dielectric constant κ 3% low and 37% (76 cases); Tauc gap 13% low and 23% (31 cases, and 1 with no value). Over amorphous materials of all sorts, they were 1% high and 2% for 50 bond lengths, and 1% high and 13% for 53 coordination numbers. No formation energy or thermal conductivity was compared.", "properties": {"density": {"bar": "met", "least_change_taken_as_resolved": "12%"}, "Young's modulus": {"bar": "missed, with an error in a change of 21% (23% among films), against a bar of 11% and 64% for predicting no change", "least_change_taken_as_resolved": "26%"}, "refractive index": {"bar": "missed, with an error in a change of 4.1% among films, against a bar of 3.5% and 19% for predicting no change", "least_change_taken_as_resolved": "7%"}, "dielectric constant κ": {"bar": "missed, with an error in a change of 37% (45% among films), against a bar of 15% and 90% for predicting no change", "least_change_taken_as_resolved": "57%"}, "Tauc gap": {"bar": "missed, with an error in a change of 23%, against a bar of 9% and 39% for predicting no change", "least_change_taken_as_resolved": "26%"}, "mean bond length": {"bar": "missed, with an error in a change of 2.7% among films, against a bar of 2% and 22% for predicting no change", "least_change_taken_as_resolved": "4%"}, "mean coordination number": {"bar": "missed, with an error in a change of 13% (15% among films), against a bar of 10% and 69% for predicting no change", "least_change_taken_as_resolved": "17%"}}}, "atoms_in_the_cell": {"Hf": 30, "O": 66, "Y": 4}, "density_g_per_cm3": 8.861, "youngs_modulus_gpa": 156.748, "mean_coordination": 6.235, "mean_bond_length_angstrom": 2.122, "formation_energy_ev_per_atom": -3.744, "bulk_modulus_gpa": 136.445, "shear_modulus_gpa": 59.895, "failures": [], "structure_from_the_learned_potential": {"cubic_cell_side_angstrom": 10.856, "positions_angstrom": {"Hf": [[10.335, 6.156, 10.623], [7.941, 10.216, 9.136], [7.981, 1.753, 6.11], [5.593, 7.402, 8.381], [1.754, 8.034, 1.651], [4.488, 2.356, 7.013], [0.261, 0.629, 7.067], [6.062, 10.073, 5.814], [9.62, 9.332, 4.588], [0.559, 3.255, 5.05], [2.741, 0.18, 1.271], [9.326, 6.018, 3.032], [6.774, 5.449, 0.832], [3.966, 3.089, 2.19], [1.435, 8.052, 6.102], [9.162, 1.349, 3.046], [5.633, 2.172, 10.391], [3.774, 5.468, 4.678], [7.031, 4.214, 8.275], [0.09, 2.934, 0.959], [5.39, 8.516, 0.513], [5.852, 0.398, 2.794], [2.533, 10.826, 4.62], [8.987, 9.335, 1.264], [6.86, 4.39, 4.47], [6.717, 7.671, 3.886], [3.425, 5.695, 10.678], [10.112, 3.576, 8.18], [2.341, 2.004, 9.419], [1.313, 5.22, 2.798]], "O": [[8.661, 8.04, 3.074], [6.199, 7.242, 1.998], [7.09, 0.246, 7.222], [4.2, 0.484, 6.096], [4.735, 4.576, 0.924], [10.686, 8.2, 0.67], [5.123, 8.66, 6.871], [1.522, 1.46, 5.485], [0.5, 4.428, 6.863], [4.172, 1.111, 8.822], [6.808, 0.77, 9.943], [10.094, 10.283, 2.79], [0.322, 1.997, 8.717], [7.461, 8.394, 8.381], [2.059, 9.53, 0.184], [1.801, 8.396, 7.945], [5.862, 6.643, 10.321], [6.618, 5.976, 7.402], [3.564, 1.171, 3.094], [5.259, 3.306, 8.669], [8.614, 6.388, 0.771], [3.705, 1.874, 0.343], [3.609, 7.511, 0.816], [10.291, 7.291, 8.995], [2.133, 9.802, 2.819], [0.611, 9.987, 5.444], [9.243, 2.071, 1.218], [8.223, 2.815, 4.276], [8.284, 2.63, 8.027], [7.321, 9.114, 0.136], [9.047, 0.34, 5.012], [2.46, 6.363, 5.909], [4.854, 9.002, 9.495], [7.707, 8.805, 5.416], [1.491, 6.211, 0.495], [10.607, 4.15, 10.121], [10.426, 4.833, 1.694], [0.08, 2.358, 3.196], [10.284, 7.755, 5.767], [5.792, 2.116, 1.695], [2.983, 9.165, 5.526], [2.546, 4.057, 9.735], [9.751, 10.296, 7.882], [9.495, 10.325, 10.46], [2.882, 6.43, 3.067], [2.282, 4.026, 4.217], [8.855, 5.177, 8.406], [4.696, 10.262, 1.337], [10.034, 2.29, 6.341], [6.548, 3.285, 6.285], [10.627, 4.92, 4.199], [1.278, 1.362, 0.369], [7.568, 4.843, 2.606], [5.001, 3.945, 3.693], [5.62, 6.237, 4.694], [8.135, 6.011, 4.776], [5.609, 9.381, 3.88], [3.792, 6.328, 8.807], [6.392, 0.941, 4.685], [2.099, 3.727, 1.629], [2.626, 2.682, 7.507], [0.358, 7.102, 2.93], [7.0, 3.911, 10.364], [1.702, 0.089, 8.386], [4.128, 4.258, 6.278], [7.687, 10.809, 2.285]], "Y": [[2.544, 4.908, 7.628], [8.753, 7.051, 7.219], [3.574, 9.914, 7.952], [0.384, 9.271, 9.51]]}}, "structure_relaxed_by_dft": {"cubic_cell_side_angstrom": 10.823, "positions_angstrom": {"Hf": [[10.291, 6.139, 10.581], [7.912, 10.189, 9.108], [7.957, 1.739, 6.097], [5.579, 7.368, 8.352], [1.753, 8.011, 1.635], [4.491, 2.344, 6.999], [0.263, 0.637, 7.025], [6.025, 10.044, 5.796], [9.591, 9.302, 4.569], [0.579, 3.25, 5.035], [2.733, 0.177, 1.262], [9.302, 6.007, 3.041], [6.748, 5.43, 0.852], [3.922, 3.081, 2.209], [1.429, 8.014, 6.078], [9.13, 1.35, 3.038], [5.611, 2.176, 10.383], [3.763, 5.448, 4.65], [7.012, 4.196, 8.271], [0.075, 2.919, 0.954], [5.376, 8.489, 0.515], [5.823, 0.405, 2.79], [2.531, 10.773, 4.601], [8.962, 9.306, 1.254], [6.836, 4.383, 4.48], [6.693, 7.653, 3.883], [3.424, 5.678, 10.646], [10.086, 3.57, 8.158], [2.332, 2.001, 9.389], [1.311, 5.206, 2.754]], "O": [[8.622, 8.024, 3.056], [6.166, 7.215, 1.999], [7.045, 0.248, 7.214], [4.175, 0.463, 6.079], [4.714, 4.553, 0.939], [10.655, 8.169, 0.654], [5.1, 8.62, 6.849], [1.527, 1.458, 5.458], [0.508, 4.421, 6.838], [4.166, 1.112, 8.805], [6.799, 0.787, 9.923], [10.068, 10.258, 2.773], [0.326, 1.989, 8.683], [7.441, 8.36, 8.362], [2.068, 9.506, 0.162], [1.807, 8.354, 7.921], [5.835, 6.613, 10.295], [6.608, 5.947, 7.373], [3.559, 1.154, 3.091], [5.224, 3.316, 8.656], [8.571, 6.38, 0.759], [3.681, 1.871, 0.355], [3.597, 7.493, 0.8], [10.279, 7.274, 8.949], [2.12, 9.76, 2.802], [0.623, 9.953, 5.421], [9.183, 2.068, 1.21], [8.198, 2.809, 4.272], [8.266, 2.62, 8.006], [7.3, 9.088, 0.13], [9.031, 0.342, 5.007], [2.442, 6.321, 5.88], [4.858, 8.98, 9.464], [7.68, 8.791, 5.399], [1.485, 6.18, 0.503], [10.597, 4.135, 10.091], [10.376, 4.83, 1.679], [0.081, 2.353, 3.177], [10.249, 7.725, 5.731], [5.766, 2.121, 1.707], [2.981, 9.1, 5.484], [2.547, 4.043, 9.707], [9.709, 10.273, 7.836], [9.471, 10.301, 10.424], [2.878, 6.42, 3.041], [2.308, 3.985, 4.142], [8.832, 5.166, 8.433], [4.688, 10.233, 1.332], [10.009, 2.3, 6.313], [6.519, 3.271, 6.286], [10.616, 4.901, 4.177], [1.256, 1.348, 0.362], [7.548, 4.837, 2.622], [4.998, 3.937, 3.685], [5.603, 6.221, 4.693], [8.117, 6.004, 4.785], [5.575, 9.357, 3.87], [3.782, 6.317, 8.777], [6.377, 0.95, 4.683], [2.069, 3.702, 1.59], [2.618, 2.667, 7.474], [0.35, 7.096, 2.924], [6.972, 3.895, 10.347], [1.693, 0.088, 8.344], [4.116, 4.237, 6.245], [7.657, 10.77, 2.284]], "Y": [[2.547, 4.894, 7.608], [8.73, 7.029, 7.196], [3.558, 9.867, 7.943], [0.388, 9.258, 9.472]]}}, "run_times": ["melt and quench on the learned potential PET-MAD-S 1.6, 4 runs (97 to 100 atoms): 3,780 to 7,882 s each on 4 vCPUs (AMD EPYC, Intel Xeon).", "r²SCAN+rVV10 relaxation in VASP, 6 runs (97 to 102 atoms): 290 to 1,684 s each on 16 vCPUs (AMD EPYC, Intel Xeon).", "r²SCAN response to a field in VASP, 4 runs (97 to 102 atoms): 911 to 2,289 s each on 16 vCPUs (AMD EPYC).", "r²SCAN+rVV10 force constants in VASP, 4 runs (97 to 102 atoms): 528 to 783 s each on 16 vCPUs (AMD EPYC, Intel Xeon).", "r²SCAN+rVV10 elastic constants in VASP, 5 runs (97 to 102 atoms): 756 to 1,133 s each on 16 vCPUs (AMD EPYC).", "HSE06 levels in VASP, 4 runs (97 to 102 atoms): 254 to 394 s each on 16 vCPUs (AMD EPYC, Intel Xeon).", "r²SCAN optical spectrum in VASP, 4 runs (97 to 102 atoms): 662 to 946 s each on 16 vCPUs (AMD EPYC, Intel Xeon).", "melt and quench on the learned potential PET-MAD-S 1.6 (with VASP's single points, to correct its pressure), 2 runs (97 to 102 atoms): 3,933 to 6,310 s each on 4 vCPUs (Intel Xeon).", "r²SCAN+rVV10 elastic constants in VASP, with no result: 976 s on 16 vCPUs (AMD EPYC)."]}